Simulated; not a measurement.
{"formula": "Tl3MnSb2Te6", "space_group": "C2/m", "property": "band gap", "method": {"name": "HSE06, without phonons or spin–orbit coupling", "program": "dft", "known_error": "In our tests HSE06 left no gap in two magnets that are measured to have one of about 1 eV or more."}, "notes": ["The calculation keeps the crystal's symmetry, so it could miss a gap that needs orbitals or charges to order, or atoms to pair.", "The remaining notes are on the crystal's structure and ground state.", "r²SCAN+rVV10 can give a metal moments that are too large, or that the real one lacks, and can choose the wrong order."], "values": {"band_gap_eV": 0.0}, "structure": {"cell": {"a": 7.522, "b": 13.057, "c": 8.074, "beta": 108.14}, "sites": [["Tl", "2a", 0, 0, 0], ["Tl", "4g", 0, 0.3244, 0], ["Mn", "2d", 0, 0.5, 0.5], ["Sb", "4h", 0, 0.1647, 0.5], ["Te", "4i", 0.2568, 0, 0.7179], ["Te", "8j", 0.2286, 0.3421, 0.7142]], "relaxed_in": "r²SCAN+rVV10", "starting_structure": "a calculated one from the Alexandria database"}, "ground_state": {"method": "r²SCAN+rVV10", "program": "dft", "energy_above_hull_meV_per_atom": 10, "band_gap_eV": 0.0, "band_gap_with_spin_orbit_eV": 0.0, "magnetic_order": "ferromagnetic"}, "notes_on_the_results": {"notes": ["Neither spin has a gap at the Fermi level in HSE06.", "The remaining notes are on the crystal's structure and ground state.", "The ground state's Fermi level lies about 0.6 eV below a gap of about 0.4 eV, with 1 hole between them for every 12 atoms."]}, "run_times": {"this_property": ["HSE06 single point with band energies (12 atoms, 36 k-points, bands at 12 k-points, spin-polarised): 5.2 min on 16 vCPUs (Intel Xeon).", "HSE06 single point with band energies (12 atoms, 36 k-points, bands at 12 k-points, spin-polarised): 65 s on 32 vCPUs (Intel Xeon).", "PBEsol+U single point, 2 runs (12 atoms, 8 k-points, spin-polarised): 7 to 10 s each on 4 vCPUs (Intel Xeon).", "PBEsol+U search for the lowest filling of the orbitals (12 atoms, 8 k-points, spin-polarised, light settings): 8 s on 4 vCPUs (Intel Xeon).", "Together these used 2.0 vCPU-hours."]}}